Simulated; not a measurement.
{"formula": "Pa2O2Cl5", "space_group": "Cmmm", "property": "effective masses", "method": {"name": "r²SCAN+rVV10 without spin–orbit coupling or phonons, as the bare bands' conductivity masses, averaged over each edge's carriers at 300 K", "program": "The DFT code and BoltzTraP2 26.3.1"}, "notes": ["A carrier's mass is the harmonic mean over directions.", "The distance to the next band is the least at one k-point, among the states within 0.1 eV of the edge.", "The masses are averaged over magnetic domains.", "The moments are held in their order, which a real crystal may have lost at 300 K. Another order, even of nearly the same energy, can halve or double a heavy mass.", "Values are capped at 50 mₑ. A heavier mass is only rough, and the interpolation's noise can make it far too light.", "In reality an actinide's 5f bands are much changed by spin–orbit coupling and by correlation, which are left out, so the figures for any edge that is made of them are only a rough guide.", "The remaining notes are on the crystal's structure and ground state.", "Few compounds of Pa have been made, so a missing competing phase is likelier than usual.", "A partly filled 5f shell has several states in r²SCAN, and a calculation can end in one that is up to 0.1 eV per atom above the lowest, with another gap and another ranking of the magnetic orders.", "r²SCAN puts the filled 5f levels of protactinium too high and the empty ones too low, so the real gap may be much wider than r²SCAN's, as it was by 1.5 to 2 eV in our tests of three dioxides.", "With spin–orbit coupling a gap in r²SCAN+rVV10 is usually too narrow, so it needn't be nearer the real one than the gap without.", "r²SCAN+rVV10 can choose the wrong magnetic order, or give one to a crystal that really has none."], "caution": "Some of these results are doubtful; see the notes after them.", "structure": {"cell": {"a": 8.524, "b": 13.844, "c": 4.14}, "sites": [["Pa", "4i", 0, 0.1996, 0], ["O", "4j", 0, 0.1996, 0.5], ["Cl", "2a", 0, 0, 0], ["Cl", "8p", 0.1897, 0.3614, 0]], "relaxed_in": "r²SCAN+rVV10", "starting_structure": "a guess, made by putting other elements into another crystal's structure, and relaxing or resizing it with learned potentials"}, "values": {"electron_mass_mₑ": 18, "electron_masses_by_direction_mₑ": {"along b": 8.2, "along a": 21, "along c": "over 50"}, "electron_density_of_states_mass_mₑ": 14, "effective_density_of_conduction_states_at_300_K_per_cm3": 1.3e+21, "distance_to_the_next_conduction_band_of_its_spin_eV": 0.45, "hole_mass_mₑ": 35, "hole_masses_by_direction_mₑ": {"along b": 17, "along a": 37, "along c": "over 50"}, "hole_density_of_states_mass_mₑ": 16, "effective_density_of_valence_states_at_300_K_per_cm3": 1.6e+21, "distance_to_the_next_valence_band_of_its_spin_eV": 2.79}, "ground_state": {"method": "r²SCAN+rVV10", "program": "dft", "energy_above_hull_meV_per_atom": 17, "magnetic_order": "antiferromagnetic"}, "notes_on_the_results": {"notes": ["Spin–orbit coupling, which is left out, takes much of r²SCAN+rVV10's gap, so the real masses may be far from these, and even several times lighter.", "Electrons: 8.23 mₑ along b, 20.8 along a and 2400 along c, with a harmonic mean of 17.7. Their density-of-states mass, with all bands and valleys, is 14.1 mₑ. At the edge's own wavevector, the next band of its spin lies 0.48 eV higher. Among the states within 0.1 eV of the edge, that vertical distance falls to about 0.45 eV.", "Holes: 17.1 mₑ along b, 37.3 along a and 860 along c, with a harmonic mean of 34.7. Their density-of-states mass, with all bands and valleys, is 15.7 mₑ. At the edge's own wavevector, the next band of its spin lies 2.82 eV lower. Among the states within 0.1 eV of the edge, that vertical distance falls to about 2.79 eV.", "HSE06 puts a band edge in another valley, so the masses may differ from these.", "The gap of these bands, 0.11 eV, is well under HSE06's, 0.62, so their edges may be other states than the real ones, or have other shapes.", "The magnetic cell is twice as large as the crystal's primitive cell. That folds the bands, so the next band can be the same one, brought from another wavevector.", "The remaining notes are on the crystal's structure and ground state.", "The ground state's moments on protactinium are the spins alone, without the orbital moments that spin–orbit coupling brings. The real moments on protactinium, and their order, may be quite different, or they may vanish.", "In its magnetic order, a distortion shifts atoms by up to 0.01 Å, which is averaged out in the structure that is given."], "on_the_method": {"known_error": "We have no test on magnets or on bands as narrow as its electrons' and holes', whose masses depend strongly on the functional, and whose real carriers often hop as small polarons."}}, "run_times": {"this_property": ["r²SCAN+rVV10 single point with band energies, 4 runs (18 atoms, 192 k-points, spin-polarised): from 34 s (bands at 97 k-points) to 2.3 min (bands at 320 k-points) on 16 vCPUs, summing to 5.5 min.", "BoltzTraP2, band interpolation and Boltzmann transport (18 atoms, 6 bands, 110 irreducible k-points): 3 s on 4 vCPUs (AMD EPYC).", "Together these used 87 vCPU-minutes."]}}